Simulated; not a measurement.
{"formula": "NaTcO(PO4)", "space_group": "C2/c", "property": "altermagnetism and spin splitting", "method": {"name": "r²SCAN", "program": "dft", "known_error": "Its classing of a given order agreed with a second analysis for all 137 antiferromagnets in our tests, so it is as sure as the calculated order and structure."}, "notes": ["The remaining notes are on the crystal's structure and ground state.", "r²SCAN can choose the wrong magnetic order, or give one to a crystal that really has none."], "caution": "The crystal's structure or ground state is in some doubt; see the notes after the results.", "structure": {"cell": {"a": 6.649, "b": 8.542, "c": 7.2, "beta": 115.46}, "sites": [["Na", "4e", 0, 0.3309, 0.25], ["Tc", "4a", 0, 0, 0], ["P", "4e", 0, 0.682, 0.25], ["O", "4e", 0, 0.0698, 0.25], ["O", "8f", 0.1019, 0.2166, 0.6339], ["O", "8f", 0.1776, 0.427, 0.9051]], "relaxed_in": "r²SCAN", "starting_structure": "a calculated one from the Alexandria database"}, "values": {"is_altermagnet": false, "largest_spin_moment_within_a_sphere_μB": 1.39, "best_other_order_less_best_altermagnet_meV_per_magnetic_atom": -9.3}, "ground_state": {"method": "r²SCAN", "program": "dft", "energy_above_hull_meV_per_atom": 0, "magnetic_order": "antiferromagnetic"}, "notes_on_the_results": {"notes": ["In the calculated order, spins are opposed in all of the Tc–Tc pairs at 3.60 Å. The real crystal's pattern can be another.", "It isn't an altermagnet, since a translation takes one spin's atoms to the other's, which makes the two spins' bands the same at every k-point. Of the orders that were searched, the best altermagnet lies 9.3 meV per Tc higher. That compares the best order of each sort on the structure and k-points of the search's rougher runs, and so leaves out what each gains by relaxing.", "The remaining notes are on the crystal's structure and ground state.", "Without a U, the gap in r²SCAN of a compound with moments on an open d shell can be several times too narrow."]}}